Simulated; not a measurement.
{"formula": "CaAg2SnS4", "space_group": "I-42m", "property": "infrared spectrum", "method": {"name": "r²SCAN+rVV10, from the harmonic vibrations at Γ and the Born charges, with the response to a field in r²SCAN", "program": "dft", "known_error": "In our tests of r²SCAN on 200 measured infrared and Raman lines of 41 crystals, half of the frequencies were within 1.6% and nine in ten within 7%, soft ones worst, but no intensity was compared with a measurement."}, "notes": ["By symmetry, the optical modes are 2A1 + 2B1, seen in Raman spectra alone; 4B2 + 6E, seen in both Raman and infrared spectra; and A2, seen in neither.", "Only a few kinds of bond are examined in naming a mode's motion, so it may also stretch others.", "The lines are at their harmonic, transverse frequencies. Stability away from Γ wasn't calculated. Intensities are areas, averaged over directions and for a mole of the formula as it's written. A relative one has the largest as 100, and is null where symmetry forbids the line. Brackets give the direction of the field that is absorbed. Only the main shares of the kinetic energy are given.", "The values leave out spin–orbit coupling.", "The remaining notes are on the crystal's structure and ground state.", "r²SCAN+rVV10 puts Cu's and Ag's filled d levels too high, so such a compound's gap is typically 0.6 to 1.1 eV too narrow, and can close."], "caution": "Some of these results are doubtful; see the notes after them.", "structure": {"cell": {"a": 6.18, "c": 10.523}, "sites": [["Ag", "4d", 0, 0.5, 0.25], ["Ca", "2a", 0, 0, 0], ["Sn", "2b", 0, 0, 0.5], ["S", "8i", 0.2267, 0.2267, 0.3711]], "relaxed_in": "r²SCAN+rVV10", "starting_structure": "a calculated one, made by putting other elements into a structure from the Materials Project or the Crystallography Open Database and relaxing it with the learned potential PET-OMat"}, "values": {"infrared_active_lines": 10, "strongest_line_cm-1": 223, "its_intensity_km_per_mol": 642, "total_intensity_km_per_mol": 2142, "highest_polar_longitudinal_frequency_cm-1": 376, "lines": [{"frequency_cm-1": 31, "symmetry": "B1", "relative_intensity": null, "raman_active": true, "kinetic_energy": "Ag 95%"}, {"frequency_cm-1": 33, "symmetry": "E (⊥ c)", "relative_intensity": 0, "raman_active": true, "kinetic_energy": "Ag 42%, S 28%, Ca 20%"}, {"frequency_cm-1": 63, "symmetry": "E (⊥ c)", "relative_intensity": 0, "raman_active": true, "kinetic_energy": "Ag 74%, Sn 16%"}, {"frequency_cm-1": 82, "symmetry": "B2 (∥ c)", "relative_intensity": 0, "raman_active": true, "kinetic_energy": "Ca 62%, S 19%"}, {"frequency_cm-1": 100, "symmetry": "B2 (∥ c)", "relative_intensity": 4, "raman_active": true, "kinetic_energy": "Ag 48%, Sn 37%"}, {"frequency_cm-1": 152, "symmetry": "E (⊥ c)", "relative_intensity": 0, "raman_active": true, "kinetic_energy": "Sn 27%, Ag 25%, S 25%"}, {"frequency_cm-1": 220, "symmetry": "A1", "relative_intensity": null, "raman_active": true, "kinetic_energy": "S 100%"}, {"frequency_cm-1": 223, "symmetry": "E (⊥ c)", "relative_intensity": 100, "raman_active": true, "kinetic_energy": "S 81%", "motion": "stretches Ag–S"}, {"frequency_cm-1": 236, "symmetry": "B2 (∥ c)", "relative_intensity": 59, "raman_active": true, "kinetic_energy": "S 59%, Ca 28%"}, {"frequency_cm-1": 241, "symmetry": "A2", "relative_intensity": null, "raman_active": false, "kinetic_energy": "S 100%", "motion": "stretches Ag–S"}, {"frequency_cm-1": 243, "symmetry": "E (⊥ c)", "relative_intensity": 40, "raman_active": true, "kinetic_energy": "S 51%, Ca 45%"}, {"frequency_cm-1": 254, "symmetry": "B1", "relative_intensity": null, "raman_active": true, "kinetic_energy": "S 95%", "motion": "stretches Ag–S"}, {"frequency_cm-1": 340, "symmetry": "A1", "relative_intensity": null, "raman_active": true, "kinetic_energy": "S 100%", "motion": "stretches Sn–S"}, {"frequency_cm-1": 341, "symmetry": "B2 (∥ c)", "relative_intensity": 35, "raman_active": true, "kinetic_energy": "S 82%, Sn 16%", "motion": "stretches Sn–S"}, {"frequency_cm-1": 352, "symmetry": "E (⊥ c)", "relative_intensity": 95, "raman_active": true, "kinetic_energy": "S 81%, Sn 18%", "motion": "stretches Sn–S"}]}, "ground_state": {"method": "r²SCAN+rVV10", "program": "dft", "energy_above_hull_meV_per_atom": 80, "magnetic_order": "none"}, "notes_on_the_results": {"notes": ["The second strongest line, at 352 cm⁻¹, is 95% as strong as the strongest, so a small error could make them change places.", "The Born charges, as means over directions and each element's atoms, are 0.99 for Ag, 2.40 for Ca, 3.16 for Sn and −1.88 for S. A line's dipole needn't follow from the mean Born charges, since their principal values run from −2.62 to −1.42 for S."]}, "run_times": {"this_property": ["r²SCAN+rVV10 finite-difference Γ-point phonons with their ground state (8 atoms, 5×5×5 k-mesh): 70 s on 16 vCPUs (Intel Xeon).", "r²SCAN DFPT permittivity and Born charges with their ground state (8 atoms, 5×5×5 k-mesh, further k-points of its own for the field's response): 24 s on 16 vCPUs (Intel Xeon).", "Together these used 25 vCPU-minutes."]}}